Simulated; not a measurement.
{"series": "β-Hydride elimination from Et in M(MeCp)Et3, in the gas", "what_changes": "the central atom, M", "about": "These values are gathered from the members' own records, and the series may have further members that aren't given here. A pair of members is compared in the methods that have both. The methods disagree on it if two put it in opposite orders, each by more than any stated margin, and it's otherwise too close to tell if one is within that margin. Signs are counted likewise. A percentage is null where the mean size is within the margin. Agreement between methods doesn't show that they're right.", "quantities": [{"quantity": "the reaction's enthalpy at 298 K, in kJ/mol", "methods_and_checks": ["Single points, in Gaussian bases, on PBE0-D3(BJ) structures, with shared vibrational and spin–orbit terms. CCSD(T) is in a triple-zeta basis, with MP2's correction to quadruple zeta. A member may never have been made. The check that follows covers only the members that are marked as within it. On 16 measured enthalpies of reductive elimination (of H2, CH4, SiH4 or a halogen, mostly from groups 13 and 14), ωB97M-V is off by a mean of 11 kJ/mol (3.7%), and passes the marks that were set beforehand."], "members": [{"member": "Ti(MeCp)Et3", "ωB97M-V": 119.7, "PBE0-D3(BJ)": 130.5, "r²SCAN-D4": 122.2, "ωB97M(2)": 115.9, "CCSD(T)": 115.1}, {"member": "Zr(MeCp)Et3", "ωB97M-V": 100.6, "PBE0-D3(BJ)": 111.5, "r²SCAN-D4": 103.9, "ωB97M(2)": 100.2, "CCSD(T)": 98.1}, {"member": "Hf(MeCp)Et3", "ωB97M-V": 116.8, "PBE0-D3(BJ)": 129.4, "r²SCAN-D4": 120.3, "ωB97M(2)": 116.8, "CCSD(T)": 113.4}], "agreement": {"margin": 4.0, "all methods": {"on_each_member's_sign": {"agree": 3, "disagree": 0}, "on_each_pair's_order": {"agree": 2, "disagree": 0, "too_close_to_tell": 1}}, "PBE0-D3(BJ) against ωB97M-V": {"on_each_member's_sign": {"agree": 3, "disagree": 0}, "on_each_pair's_order": {"agree": 2, "disagree": 0, "too_close_to_tell": 1}, "mean_difference": 11.4, "mean_absolute_difference_as_percent_of_the_mean_size": 10.2, "mean_absolute_difference_in_changes_between_members_as_percent_of_their_mean_size": 9.4}, "r²SCAN-D4 against ωB97M-V": {"on_each_member's_sign": {"agree": 3, "disagree": 0}, "on_each_pair's_order": {"agree": 2, "disagree": 0, "too_close_to_tell": 1}, "mean_difference": 3.1, "mean_absolute_difference_as_percent_of_the_mean_size": 2.8, "mean_absolute_difference_in_changes_between_members_as_percent_of_their_mean_size": 5.2}, "ωB97M(2) against ωB97M-V": {"on_each_member's_sign": {"agree": 3, "disagree": 0}, "on_each_pair's_order": {"agree": 2, "disagree": 0, "too_close_to_tell": 1}, "mean_difference": -1.4, "mean_absolute_difference_as_percent_of_the_mean_size": 1.2, "mean_absolute_difference_in_changes_between_members_as_percent_of_their_mean_size": 19.9}, "CCSD(T) against ωB97M-V": {"on_each_member's_sign": {"agree": 3, "disagree": 0}, "on_each_pair's_order": {"agree": 2, "disagree": 0, "too_close_to_tell": 1}, "mean_difference": -3.5, "mean_absolute_difference_as_percent_of_the_mean_size": 3.1, "mean_absolute_difference_in_changes_between_members_as_percent_of_their_mean_size": 11.0}}}, {"quantity": "the saddle point's enthalpy over the separate reactants at 298 K, in kJ/mol", "methods_and_checks": ["Single points, in Gaussian bases, on PBE0-D3(BJ) structures, with shared vibrational and spin–orbit terms. CCSD(T) is in a triple-zeta basis, with MP2's correction to quadruple zeta. A member may never have been made. The check that follows covers only the members that are marked as within it. A check on 9 measured activation energies (of β-hydride elimination from alkyls of B, Al and Ga, and of the decay of SiH4, Si2H6 and GeH4) missed its marks, as only 5 gave a saddle in PBE0. With ωB97M-V added for such saddles, 9 of the same cases give one, and ωB97M-V is off by a mean of 10 kJ/mol (6.3%), and most on Si2H6, whose saddle lies under its products. Its changes between like molecules are 83% off, and too few are clear for a verdict."], "members": [{"member": "Ti(MeCp)Et3", "ωB97M-V": 127.7, "PBE0-D3(BJ)": 141.5, "r²SCAN-D4": 136.6, "ωB97M(2)": 128.1, "CCSD(T)": 125.8}, {"member": "Zr(MeCp)Et3", "note": "PBE0-D3(BJ) gave no saddle here that could be followed down to both sides, so for this barrier the structures and vibrations of the saddle and the reactants are ωB97M-V's. In enthalpy the saddle lies below the separate products, so parting those takes more than this barrier.", "ωB97M-V": 94.8, "PBE0-D3(BJ)": 102.3, "r²SCAN-D4": 94.7, "ωB97M(2)": 95.4, "CCSD(T)": 94.6}, {"member": "Hf(MeCp)Et3", "note": "PBE0-D3(BJ) gave no saddle here that could be followed down to both sides, so for this barrier the structures and vibrations of the saddle and the reactants are ωB97M-V's. In enthalpy the saddle lies below the separate products, so parting those takes more than this barrier.", "ωB97M-V": 107.1, "PBE0-D3(BJ)": 113.5, "r²SCAN-D4": 103.6, "ωB97M(2)": 103.8, "CCSD(T)": 106.3}], "agreement": {"margin": 4.0, "all methods": {"on_each_member's_sign": {"agree": 3, "disagree": 0}, "on_each_pair's_order": {"agree": 3, "disagree": 0}}, "PBE0-D3(BJ) against ωB97M-V": {"on_each_member's_sign": {"agree": 3, "disagree": 0}, "on_each_pair's_order": {"agree": 3, "disagree": 0}, "mean_difference": 9.23, "mean_absolute_difference_as_percent_of_the_mean_size": 8.4, "mean_absolute_difference_in_changes_between_members_as_percent_of_their_mean_size": 22.5}, "r²SCAN-D4 against ωB97M-V": {"on_each_member's_sign": {"agree": 3, "disagree": 0}, "on_each_pair's_order": {"agree": 3, "disagree": 0}, "mean_difference": 1.77, "mean_absolute_difference_as_percent_of_the_mean_size": 3.8, "mean_absolute_difference_in_changes_between_members_as_percent_of_their_mean_size": 37.7}, "ωB97M(2) against ωB97M-V": {"on_each_member's_sign": {"agree": 3, "disagree": 0}, "on_each_pair's_order": {"agree": 3, "disagree": 0}, "mean_difference": -0.767, "mean_absolute_difference_as_percent_of_the_mean_size": 1.3, "mean_absolute_difference_in_changes_between_members_as_percent_of_their_mean_size": 11.9}, "CCSD(T) against ωB97M-V": {"on_each_member's_sign": {"agree": 3, "disagree": 0}, "on_each_pair's_order": {"agree": 3, "disagree": 0}, "mean_difference": -0.967, "mean_absolute_difference_as_percent_of_the_mean_size": 0.9, "mean_absolute_difference_in_changes_between_members_as_percent_of_their_mean_size": 5.2}}}]}